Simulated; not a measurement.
{"formula": "NaLaTi2O6", "space_group": "Pmn2_1", "property": "relaxed structure and formation energy", "method": {"name": "r²SCAN", "program": "dft", "known_error": "On oxides and halides in our tests, it missed measured formation enthalpies by 0.07 eV per atom and volumes by 1% on average. Its competing phases and elements may have used any of our builds. Put on one zero, their energies agreed within 0.13 meV per atom in nine of ten, but about one magnetic run in fifty ended in another state."}, "notes": ["A learned potential took the relaxation's first steps, and DFT finished it. No distortion of lower symmetry was looked for, except any that an order of spins or orbitals brings, so the crystal may be unstable against one.", "The hull is built from a list of measured and predicted phases of these elements, in the same method. Most of those were relaxed by a learned potential and then loosely by DFT, which in a few left the potential's cell as it was.", "In our tests the cohesive energies of 22 transition metals missed by 0.4 eV per atom on average, and a compound carries its elements' errors in proportion.", "A label such as O1 counts that element's sites, in the structure's order.", "The formation energy is relative to bcc Na, double hcp La, ω-Ti (lower in r²SCAN than its usual form) and O₂ molecules.", "The gap in r²SCAN is typically 20 to 30% too narrow, by our tests."], "values": {"formation_energy_eV_per_atom": -3.314, "energy_above_hull_meV_per_atom": 23, "cohesive_energy_eV_per_atom": 6.46, "band_gap_eV": 2.58, "gap_is_direct": false, "least_direct_gap_eV": 2.63, "density_g_per_cm3": 5.09, "volume_Å3_per_atom": 11.53, "magnetic_order": "none", "dimensions_of_bonding": 3, "is_polar": true, "nearest_neighbours_Å": {"Ti–O": 1.9, "Na–O": 2.39, "La–O": 2.45}, "neighbours": {"Na": "9 O at 2.39 to 2.90 Å [3 more O at 3.07 Å]", "La": "10 O at 2.45 to 3.00 Å [2 more O at 3.15 Å]", "Ti": "6 O at 1.90 to 2.03 Å [TiO₆ octahedron, angles 86 to 93°]", "O1": "2 Ti at 1.95 Å (157° apart), 1 Na at 2.39 Å and 2 La at 2.59 and 2.94 Å", "O2": "2 Ti at 1.96 Å (164° apart), 2 La at 2.46 and 3.00 Å and 2 Na at 2.62 and 2.90 Å", "O3": "2 Ti at 1.90 and 2.00 Å (159° apart), 1 La at 2.45 Å and 2 Na at 2.70 and 2.71 Å", "O4": "2 Ti at 1.91 and 2.03 Å (164° apart), 1 Na at 2.49 Å and 2 La at 2.61 and 2.75 Å"}, "shortest_distances_of_other_pairs_Å": {"La–Ti": 3.25, "Na–Ti": 3.27, "Na–La": 3.81, "Ti–Ti": 3.83}, "lowest_mixture_of_other_formulas": [{"formula": "La2Ti2O7", "space_group": "P2_1", "share_of_atoms": 0.55, "formation_energy_eV_per_atom": -3.639, "structure_is_from": "the Materials Project"}, {"formula": "Na4Ti5O12", "space_group": "P-3", "share_of_atoms": 0.315, "formation_energy_eV_per_atom": -2.984, "structure_is_from": "the Materials Project"}, {"formula": "Na8Ti5O14", "space_group": "P-1", "share_of_atoms": 0.135, "formation_energy_eV_per_atom": -2.755, "structure_is_from": "the Materials Project"}], "energy_above_that_mixture_meV_per_atom": -1}, "structure": {"cell": {"a": 7.712, "b": 5.481, "c": 5.455}, "sites": [["Na", "2a", 0, 0.2332, 0], ["La", "2a", 0, 0.7258, 0.4937], ["Ti", "4b", 0.2481, 0.2456, 0.4925], ["O", "2a", 0, 0.2581, 0.5622], ["O", "2a", 0, 0.7585, 0.9439], ["O", "4b", 0.2199, 0.971, 0.2835], ["O", "4b", 0.2192, 0.4736, 0.2306]], "relaxed_in": "r²SCAN", "before_relaxation": {"source": "a calculated one from the Alexandria database", "space_group": "Pmn2_1", "cell": {"a": 7.772, "b": 5.552, "c": 5.496}, "sites": [["Na", "2a", 0, 0.2326, 0], ["La", "2a", 0, 0.7128, 0.4936], ["Ti", "4b", 0.2475, 0.2412, 0.4897], ["O", "2a", 0, 0.2617, 0.5674], ["O", "2a", 0, 0.7609, 0.9459], ["O", "4b", 0.2181, 0.9629, 0.297], ["O", "4b", 0.2193, 0.4672, 0.233]]}}, "notes_on_the_results": {"notes": ["Through its 9 O, Na shares faces with 2 La and 2 Ti, edges with 4 La and 6 Ti, and corners with 6 Na. Through its 10 O, La shares faces with 2 Na and 4 Ti, edges with 4 Na and 4 Ti, and corners with 8 La. Through its 6 O, Ti shares faces with 1 Na and 2 La, edges with 3 Na and 2 La, and corners with 6 Ti (Ti–O–Ti 157 to 164°).", "The crystal lies 23 meV per atom above another structure of this formula, one from our own calculations in space group Pmc2_1. That structure has a formation energy of −3.337 eV per atom and 11.6 Å³ per atom, and is listed with 20 atoms in its primitive cell. On its own mesh of k-points, that structure's gap is 2.8 eV in r²SCAN.", "The relaxed crystal is itself among the listed phases, one from Alexandria.", "No moments survive from a start with parallel spins.", "The band gap is indirect, from the zone-boundary point k = (0, 0.5, 0.5) to Γ. The least direct gap lies at Γ. Here k is in the reciprocal axes of the conventional cell."]}, "run_times": {"relaxation_and_ground_state": ["The learned potential PET-MAD, first guess at the structure, which DFT may not use (20 atoms): 18 s on 4 vCPUs (AMD EPYC).", "r²SCAN single point, 2 runs (20 atoms): 28 s (36 k-points, spin-polarised) and 48 s (200 k-points) on 4 vCPUs (Intel Xeon).", "r²SCAN relaxation (20 atoms, 36 k-points, 6 steps): 38 s on 4 vCPUs (Intel Xeon).", "r²SCAN single point with band energies (20 atoms, 36 k-points, bands at 71 k-points): 19 s on 16 vCPUs (Intel Xeon).", "r²SCAN single point with band energies (20 atoms, 36 k-points, bands at 14 k-points): 12 s on 4 vCPUs (Intel Xeon).", "Together these used 15 vCPU-minutes."]}}